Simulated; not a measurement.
{"formula": "Ti4BN2", "space_group": "Cmcm", "property": "electron–phonon coupling and superconductivity", "method": {"name": "Harmonic phonons and their coupling to the electrons by linear response in r²SCAN, without spin–orbit coupling, and then the isotropic Eliashberg equations, with an assumed μ* of 0.13, the conventional value (arXiv:cond-mat/9604124), which we take at the phonons' root mean square energy", "program": "dft", "known_error": "In our tests on 39 superconductors it gave 0.3 to 5.5 times the measured transition temperature, and typically 1.3 times, on 20 its λ was typically 1.5 times the value inferred from experiment, and a few metals that hardly superconduct, or don't, got transitions of up to 12 K."}, "notes": ["The mesh of phonons stands for a supercell 13 Å wide. The electrons' smearing of 0.4 eV, with which the phonons were calculated, can hide a weak charge-density wave. For the sums over the Fermi surface, the phonons and their coupling were interpolated onto a much denser mesh.", "With an eighth of the points on the mesh for the Fermi surface, λ comes out within 1%. The full mesh's density of states is within 3% of the converged one. The phonons' own mesh wasn't refined. At q = (0, 0, 0.5), q = (0, 1, 0.5) and q = (0.5, 0.5, 0) in the reciprocal axes of the cell that is given, where a distortion would double the primitive cell, the phonons are merely interpolated, so an instability there could be missed.", "A transition temperature of zero means that none was found down to 0.1 K."], "caution": "Some of these results are doubtful; see the notes after them.", "structure": {"cell": {"a": 3.047, "b": 9.879, "c": 10.212}, "sites": [["Ti", "4a", 0, 0, 0], ["Ti", "4c", 0, 0.4421, 0.25], ["Ti", "8f", 0, 0.2697, 0.6158], ["B", "4c", 0, 0.1064, 0.25], ["N", "8f", 0, 0.3642, 0.0632]], "relaxed_in": "r²SCAN", "starting_structure": "a calculated one from the Alexandria database"}, "values": {"electron_phonon_coupling_lambda": 0.31, "lambda_by_the_element_that_moves": {"Ti": 0.22, "B": 0.04, "N": 0.06}, "three_lowest_branches_share_of_lambda_percent": 18, "most_strongly_coupled_share_of_the_zone_that_gives_half_of_lambda_percent": 43, "superconducting_temperature_K": 0.0, "superconducting_temperature_at_other_mu_star_K": {"0.10": 0.25, "0.16": 0}, "superconducting_temperature_anisotropic_K": 0.0, "sommerfeld_coefficient_with_phonon_enhancement_mJ_per_K2_per_mol_of_formula_units": 7.3, "states_of_both_spins_at_fermi_level_per_eV_per_atom": 0.34, "plasma_energy_eV": 2.9, "root_mean_square_fermi_speed_1e6_m_per_s": 0.32, "coupling_weighted_logarithmic_mean_phonon_energy_meV": 35, "coupling_weighted_root_mean_square_phonon_energy_meV": 44, "lambda_times_mean_square_phonon_energy_meV2": 610, "phonon_energy_below_which_half_of_lambda_lies_meV": 35, "highest_phonon_energy_meV": 77}, "ground_state": {"method": "r²SCAN", "program": "dft", "energy_above_hull_meV_per_atom": 26, "magnetic_order": "none"}, "notes_on_the_results": {"notes": ["The density of states is averaged over much less than 0.1 eV, and a mean over that range differs from it."]}, "run_times": {"this_property": ["r²SCAN single point, 2 runs (14 atoms): 4 s (80 k-points) and 23 s (640 k-points) on 4 vCPUs.", "r²SCAN relaxation (14 atoms, 240 k-points, 3 steps): 16 s on 4 vCPUs (Intel Xeon Platinum 8488C).", "r²SCAN DFPT electron–phonon coupling with its ground state, Boltzmann resistivity and Eliashberg equations (14 atoms, 96 k-points, 12-point q-mesh, 2,592-point fine k- and q-mesh): 6.9 h on 60 vCPUs (Intel Xeon).", "Together these used 416 vCPU-hours."]}}